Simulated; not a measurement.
{"formula": "Mn3Si2Te6", "space_group": "P-31c", "property": "effective masses", "method": {"name": "r²SCAN+rVV10 without spin–orbit coupling or phonons, as the bare bands' conductivity masses, averaged over each edge's carriers at 300 K", "program": "The DFT code and BoltzTraP2 26.3.1", "known_error": "We have no test on magnets, whose masses depend strongly on the functional."}, "notes": ["A carrier's mass is the harmonic mean over directions.", "The distance to the next band is the least at one k-point, among the states within 0.1 eV of the edge.", "A density-of-states mass is that of one band with both spins which would hold as many carriers.", "Spin–orbit coupling on its heavy atoms can change the masses markedly.", "The moments are held in their order, which a real crystal may have lost at 300 K. Another order, even of nearly the same energy, can halve or double a heavy mass.", "Coordinates of k are in the reciprocal axes of the conventional cell.", "The remaining notes are on the crystal's structure and ground state.", "A crystal with this formula and space group has been made, but this one began from another, predicted structure, and needn't have the same arrangement of atoms.", "Without a U, the gap in r²SCAN+rVV10 of a compound with moments on an open d shell can be several times too narrow.", "r²SCAN+rVV10 can choose the wrong magnetic order, or give one to a crystal that really has none."], "caution": "Some of these results are doubtful; see the notes after them.", "values": {"electron_mass_mₑ": 0.44, "electron_masses_by_direction_mₑ": {"in the ab plane": 0.36, "along c": 0.8}, "electron_density_of_states_mass_mₑ": 0.44, "effective_density_of_conduction_states_at_300_K_per_cm3": 7.3e+18, "conduction_bottom_at": "near k = (0.67, −0.33, 0.48)", "distance_to_the_next_conduction_band_of_its_spin_eV": 0.17, "distance_to_the_conduction_bottom_of_the_other_spin_eV": 0.65, "hole_mass_mₑ": 0.72, "hole_masses_by_direction_mₑ": {"in the ab plane": 0.78, "along c": 0.62}, "hole_density_of_states_mass_mₑ": 0.96, "effective_density_of_valence_states_at_300_K_per_cm3": 2.4e+19, "valence_top_at": "near k = (0.67, −0.33, 0.25)", "distance_to_the_next_valence_band_of_its_spin_eV": 0.0, "distance_to_the_valence_top_of_the_other_spin_eV": 0.18}, "structure": {"cell": {"a": 7.08, "c": 13.991}, "sites": [["Mn", "2c", "1/3", "2/3", 0.25], ["Mn", "4f", "1/3", "2/3", 0.5081], ["Si", "4e", 0, 0, 0.1656], ["Te", "12i", 0.012, 0.3516, 0.1223]], "relaxed_in": "r²SCAN+rVV10", "starting_structure": "a calculated one from the Materials Project"}, "ground_state": {"method": "r²SCAN+rVV10", "program": "dft", "energy_above_hull_meV_per_atom": 30, "magnetic_order": "ferrimagnetic"}, "notes_on_the_results": {"notes": ["The gap of these bands, 0.52 eV, is well under HSE06's, 1.13, so their edges may be other states than the real ones, or have other shapes.", "The real crystal may be a metal, without these band edges."]}, "run_times": {"this_property": ["r²SCAN+rVV10 single point with band energies, 7 runs (22 atoms, 108 k-points, spin-polarised): from 20 s (bands at 2 k-points) to 6.4 min (bands at 320 k-points) on 16 vCPUs (Intel Xeon), summing to 19 min.", "BoltzTraP2, band interpolation and Boltzmann transport (22 atoms, 12 bands, 450 irreducible k-points): 12 s on 4 vCPUs (Intel Xeon).", "Together these used 5.0 vCPU-hours."]}}